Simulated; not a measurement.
{"subject": "Segregation of Cl in place of Mo to the (112)[1-10] symmetric tilt boundary of MoSi2 (C11b)", "series": ["Guests in place of Mo at the (112)[1-10] symmetric tilt boundary of MoSi2 (C11b), in which the guest changes", "Cl in place of Mo at the grain boundaries of MoSi2 (C11b), in which the boundary changes"], "method": "Plane-wave PAW r²SCAN, at a cutoff of 450 eV, with no spin–orbit coupling, zero-point energy or entropy. The periodic cell has 168 sites and one guest for every 0.82 nm² of the boundary, 9.1 Å from its images. Its size is fixed, and its second boundary, whose atoms are held, is 14.1 Å away. The learned potential PET-MAD proposed forms at the boundary from 24 starts. r²SCAN relaxed 3 of those forms, mostly the likeliest to be lowest. The perfect crystal, in a cell of 81 sites, was searched likewise. Throughout, the perfect crystal included, the guest replaces one Mo atom. It may prefer another sort of site, which isn't compared here. A guest beside a vacancy wasn't tried, and a large one may lie lower there. Relaxations ran to 0.015 eV/Å, looser than the program's default, on 5 k-points with a Gaussian smearing of 0.25 eV. Each energy is a single point on 24 k-points, at a smearing of 0.15 eV, with a search for lower electronic states, extrapolated to no smearing. In those the program solves a few k-points and interpolates to the rest, which isn't its default, and the search's trials take a coarser mesh. The other cells' meshes are about as dense. The other methods are such single points on r²SCAN's lowest structures, scaled to their own volume of MoSi2: PBEsol (390 eV, lengths × 0.9978) and RPBE (390 eV, lengths × 1.0101). Neighbours are an element's atoms up to 1.25 times as far as its nearest. A Bader charge is left out where the program warned that the basins are ill-defined. A segregation energy is a form's energy less that of the guest's lowest form in the perfect crystal, so a negative one means that the boundary binds it. The perfect crystal's lowest form was also relaxed in r²SCAN in a cell of 432 sites. That changes its lowest energy by -0.06 eV in r²SCAN, -0.04 eV in PBEsol and -0.05 eV in RPBE, and the segregation energies count from there. Whether the guest would dissolve or precipitate isn't tested.", "known_errors": "In our tests on 6 cases in conducting compounds, twice the area moved the lowest segregation energy by 0.03 eV on average (3% of the mean size, and at most 0.05 eV), and the change in the work of separation by 0.02 eV on average (2% of the mean size, and at most 0.03 eV). Harder searches on other potentials found a form over 0.05 eV lower, in the bulk or at the boundary, in 1 of 20 random cases, and on the faces in 1 of 20. The wider cells were of NiAl, RuAl and TiN, the searches were in those, ZrN and TaN, and neither had a silicide or an antisite. In MoSi2 and WSi2 a defect's energy can converge slowly with the cell's size. So a weak binding's sign may differ at a lower coverage. ", "lab_check": "Too few measurements could be compared to pass or fail our segregation energies in conducting compounds. Against the only one, a loosely measured free energy in NiAl, r²SCAN bound the guest too strongly, by 438% of the measured size.", "clean_boundary": {"method": "r²SCAN", "crystal": "C11b", "disorientation_deg": 60.05, "energy_J_m2": 1.623, "excess_volume_A": 0.39, "work_of_separation_J_m2": 3.45, "roomiest_hole_radius_A": 2.3, "roomiest_hole_radius_in_the_bulk_A": 1.73, "repeat_in_coincidence_cells": 1, "found_by": "A search of 1,605 trials on interatomic potentials, ranked by the learned PET-MAD, varied the grains' slide, the boundary's number of atoms and its repeat, at the crystal's composition. r²SCAN relaxed the lowest candidates, and this is the lowest of those that ended soundly, or the simplest that ties with it."}, "in_the_perfect_crystal": [{"form": "in place of Mo", "r²SCAN": {"site_without_the_guest": {"neighbours": "10 Si at a mean 2.60 Å and 4 Mo at a mean 3.20 Å", "Voronoi_volume_A3": 13.3}, "guest_off_that_site_A": 0.9, "guest_to_neighbours_A": {"Si": [2.08, 2.46, 2.46, 2.46, 2.46]}, "guest_Voronoi_volume_A3": 14.3, "largest_move_of_the_host_A": 0.36, "guest_Bader_charge_e": -1.06}}], "at_the_boundary": [{"form": "in place of Mo, on the plane (the roomiest site)", "such_places_per_nm2": 4.89, "r²SCAN": {"site_without_the_guest": {"neighbours": "10 Si at a mean 2.69 Å and 4 Mo at a mean 3.37 Å", "Voronoi_volume_A3": 15.6}, "guest_off_that_site_A": 1.26, "guest_to_neighbours_A": {"Si": [2.42, 2.42, 2.75, 2.75], "Mo": [2.55, 2.55]}, "guest_Voronoi_volume_A3": 17.3, "largest_move_of_the_host_A": 0.32, "segregation_energy_eV": -2.07}}, {"form": "in place of Mo, 1.3 Å from the plane (the tightest site)", "such_places_per_nm2": 9.78, "r²SCAN": {"site_without_the_guest": {"neighbours": "9 Si at a mean 2.59 Å and 4 Mo at a mean 3.27 Å", "Voronoi_volume_A3": 14.5}, "guest_off_that_site_A": 1.14, "guest_to_neighbours_A": {"Si": [2.13, 2.46, 2.46]}, "guest_Voronoi_volume_A3": 16.9, "largest_move_of_the_host_A": 0.55, "segregation_energy_eV": -1.68}}], "lowest_form": {"segregation_energy_eV": {"r²SCAN": -2.07, "PBEsol": -1.91, "RPBE": -1.91}, "agreement": "The methods agree on the sign. In r²SCAN, PBEsol and RPBE the boundary binds the guest. They span 0.16 eV, or 8% of the largest."}, "cohesion": {"method": "The cell is parted at the weakest cut that was found for the clean boundary (others may be as weak) by 13 Å of vacuum, with a dipole correction, and relaxed. The change in the work of separation is the guest's energy on the faces less that in its lowest form at the boundary (Rice and Wang's measure), so a positive one strengthens it and a negative one embrittles it. This is ideal brittle parting, with no plasticity, and it matters only as far as the guest gathers there. r²SCAN relaxed 4 of the potential's forms on the faces.", "lab_check": "Too few measurements could be compared to pass or fail our changes to cohesion in conducting compounds. r²SCAN had the right sign for 0 of 2 guests that mechanical tests find to strengthen NiAl's boundaries, or for 2 of 2 with the guest left where the cut finds it. No other compound was checked.", "with_the_guest_in_its_lowest_form_on_or_just_under_either_face": {"form": "0.7 Å beyond the outermost plane of a face that ends in Si, with one Mo site left empty 3.1 Å away", "r²SCAN": {"site_without_the_guest": {"neighbours": "7 Si at a mean 2.55 Å and 2 Mo at a mean 3.15 Å"}, "guest_off_that_site_A": 3.11, "guest_to_neighbours_A": {"Si": [2.29], "Mo": [2.55]}, "largest_move_of_the_host_A": 3.45, "guest_Bader_charge_e": -0.69, "change_in_work_function_eV": 0.04, "segregation_energy_eV": -7.21}, "change_in_work_of_separation_eV_per_guest": {"r²SCAN": -5.14, "PBEsol": -4.84, "RPBE": -4.89}, "at_this_coverage": {"r²SCAN": {"J_m2": -1.01, "percent_of_the_clean_work": -29.2}}, "agreement": "The methods agree on the sign. In r²SCAN, PBEsol and RPBE it lowers the work of separation of the boundary. They span 0.30 eV, or 6% of the largest."}, "with_the_guest_left_where_that_cut_finds_it": {"form": "1.4 Å beyond the outermost plane of a face that ends in Si, with one Mo site left empty 2.6 Å away", "r²SCAN": {"site_without_the_guest": {"neighbours": "7 Si at a mean 2.55 Å and 2 Mo at a mean 3.15 Å"}, "guest_off_that_site_A": 2.63, "guest_to_neighbours_A": {"Si": [2.07]}, "largest_move_of_the_host_A": 1.85, "guest_Bader_charge_e": -0.78, "change_in_work_function_eV": 0.05, "segregation_energy_eV": -6.85}, "change_in_work_of_separation_eV_per_guest": {"r²SCAN": -4.78, "PBEsol": -4.48, "RPBE": -4.66}, "at_this_coverage": {"r²SCAN": {"J_m2": -0.94, "percent_of_the_clean_work": -27.1}}, "agreement": "The methods agree on the sign. In r²SCAN, PBEsol and RPBE it lowers the work of this parting, which isn't the easiest. They span 0.30 eV, or 6% of the largest."}}, "structure": {"about": "The lowest form at the boundary, relaxed in r²SCAN, in Å, from the guest outwards. The boundary is normal to z.", "cell": [[9.056, 0.0, 0.0], [4.528, 9.035, 0.0], [0.0, 0.0, 28.2]], "atoms": "Cl 0.00 0.00 0.00; Si 1.03 -1.50 1.60; Si 1.03 -1.50 -1.60; Mo -1.35 -0.29 2.15; Mo -1.35 -0.29 -2.15; Si -1.52 2.00 -1.13; Si -1.52 2.00 1.13; Si 0.94 0.89 -2.75; Si 0.94 0.89 2.75; Si -1.40 -2.68 1.14; Si -1.40 -2.68 -1.14; Si 0.87 3.14 -1.40; Si 0.87 3.14 1.40; Mo 0.86 -3.61 0.00; Si 3.05 1.84 1.11; Si 3.05 1.84 -1.11; Mo -3.69 0.85 0.00; Mo 3.19 -0.33 2.30; Mo 3.19 -0.33 -2.30; Si -3.64 -1.35 1.35; Si -3.64 -1.35 -1.35; Si -1.34 1.96 3.56; Si -1.34 1.96 -3.57; Si 3.21 -2.62 -1.13; Si 3.21 -2.62 1.13; Mo 0.89 -1.44 4.14; Mo 0.89 -1.44 -4.14; Si -1.37 -2.57 3.58; Si -1.37 -2.57 -3.58; Si -3.63 0.84 2.76; Si -3.63 0.84 -2.76; Si 0.88 -3.73 2.81; Si 0.88 -3.73 -2.81; Si -1.35 -0.31 4.77; Si -1.35 -0.31 -4.77; Mo -1.39 4.23 2.25; Mo -1.39 4.23 -2.25; Mo -3.63 -3.67 0.00; Si 3.18 1.95 3.58; Si 3.18 1.95 -3.58; Mo 0.90 3.09 4.15; Mo 0.90 3.09 -4.15; Si 3.17 -2.57 3.58; Si 3.17 -2.57 -3.58; Si 0.91 0.85 5.42; Si 0.91 0.85 -5.42; Mo -3.60 -1.43 4.10; Mo -3.60 -1.43 -4.10; Mo 3.15 4.20 2.24; Mo 3.15 4.20 -2.24; Si 3.17 -0.31 4.79; Si 3.17 -0.31 -4.79; Si -3.64 -3.70 2.75; Si -3.64 -3.70 -2.75; Si 5.35 3.16 1.36; Si 5.35 3.16 -1.36; Si -1.36 4.21 4.78; Si -1.36 4.21 -4.78; Mo -1.36 1.95 6.11; Mo -1.36 1.95 -6.11; Si -3.62 0.84 5.43; Si -3.62 0.84 -5.43; Si 0.90 -3.68 5.44; Si 0.90 -3.68 -5.44; Mo -1.36 -2.56 6.11; Mo -1.36 -2.56 -6.11; Si 0.91 -1.44 6.74; Si 0.91 -1.44 -6.74; Si 3.17 4.21 4.78; Si 3.17 4.21 -4.78; Mo 3.17 1.96 6.12; Mo 3.17 1.96 -6.12; Mo 3.17 -2.56 6.11; Mo 3.17 -2.56 -6.11; Si 0.91 3.08 6.73; Si 0.91 3.08 -6.73; Mo 5.44 3.08 4.12; Mo 5.44 3.08 -4.12; Si -3.62 -3.67 5.43; Si -3.62 -3.67 -5.43; Si -1.36 -0.29 7.41; Si -1.36 -0.29 -7.41; Si -3.62 -1.44 6.72; Si -3.62 -1.44 -6.72; Si 3.17 -0.29 7.42; Si 3.17 -0.29 -7.42; Mo 0.91 0.83 8.03; Mo 0.91 0.83 -8.03; Si -1.36 4.22 7.42; Si -1.36 4.22 -7.42; Mo -3.62 0.83 8.03; Mo -3.62 0.83 -8.03; Mo 0.91 -3.69 8.03; Mo 0.91 -3.69 -8.03; Si -1.36 1.94 8.70; Si -1.36 1.94 -8.70; Si 3.17 4.23 7.42; Si 3.17 4.23 -7.42; Si -1.36 -2.57 8.70; Si -1.36 -2.57 -8.70; Si 5.44 3.07 6.73; Si 5.44 3.07 -6.73; Si 3.17 1.94 8.71; Si 3.17 1.94 -8.71; Si 0.91 -1.42 9.37; Si 0.91 -1.42 -9.38; Mo -3.62 -3.69 8.03; Mo -3.62 -3.69 -8.03; Si 3.17 -2.57 8.71; Si 3.17 -2.57 -8.71; Si 0.91 3.09 9.37; Si 0.91 3.09 -9.37; Mo -1.36 -0.31 10.02; Mo -1.36 -0.31 -10.02; Si -3.62 -1.42 9.37; Si -3.62 -1.42 -9.37; Mo 3.17 -0.31 10.02; Mo 3.17 -0.31 -10.02; Si 0.91 0.83 10.55; Si 0.91 0.83 -10.55; Mo -1.36 4.21 10.02; Mo -1.36 4.21 -10.02; Si -3.62 0.83 10.55; Si -3.62 0.83 -10.55; Si 0.91 -3.69 10.55; Si 0.91 -3.69 -10.55; Si 5.44 3.09 9.37; Si 5.44 3.09 -9.37; Mo 3.17 4.21 10.02; Mo 3.17 4.21 -10.02; Si -1.36 1.95 11.36; Si -1.36 1.95 -11.36; Si -1.36 -2.57 11.36; Si -1.36 -2.57 -11.36; Si -3.62 -3.69 10.55; Si -3.62 -3.69 -10.55; Si 3.17 1.95 11.36; Si 3.17 1.95 -11.37; Mo 0.91 -1.43 11.91; Mo 0.91 -1.43 -11.91; Si 3.17 -2.57 11.36; Si 3.17 -2.57 -11.37; Mo 0.91 3.08 11.91; Mo 0.91 3.09 -11.91; Mo -3.62 -1.43 11.91; Mo -3.62 -1.43 -11.91; Si -1.36 -0.39 12.76; Si -1.36 -0.39 -12.76; Si 0.91 0.89 12.97; Si 0.91 0.89 -12.97; Si 3.17 -0.39 12.76; Si 3.17 -0.39 -12.76; Mo 5.43 3.08 11.91; Mo 5.43 3.08 -11.91; Si -1.36 4.13 12.76; Si -1.36 4.13 -12.76; Si -3.62 0.89 12.97; Si -3.62 0.89 -12.97; Si 0.91 -3.63 12.97; Si 0.91 -3.63 -12.97; Si 3.17 4.13 12.76; Si 3.17 4.13 -12.76; Si -3.62 -3.63 12.97; Si -3.62 -3.63 -12.97; Mo -1.36 1.91 14.10; Mo -1.36 -2.61 14.10; Mo 3.17 1.91 14.10; Mo 3.17 -2.61 14.10"}, "run_times": ["relaxations with the learned potential PET-MAD, which propose the guest's sites, 3 runs (81 to 168 atoms): 62 to 255 s each on 16 vCPUs (AMD EPYC, Intel Xeon).", "r²SCAN relaxation, 16 runs (81 to 168 atoms): 65 to 1,687 s each on 8 vCPUs (AMD EPYC, Intel Xeon).", "r²SCAN single point, with a search for lower electronic states, in the DFT code, 4 runs (81 atoms): 213 to 727 s each on 8 vCPUs (AMD EPYC, Intel Xeon).", "PBEsol stresses of the perfect crystal, for its lattice, in the DFT code (3 atoms): 20 s on 16 vCPUs (AMD EPYC).", "PBEsol single point, with a search for lower electronic states, in the DFT code, 4 runs (81 atoms): 126 to 206 s each on 8 vCPUs (AMD EPYC, Intel Xeon).", "RPBE stresses of the perfect crystal, for its lattice, in the DFT code (3 atoms): 19 s on 16 vCPUs (AMD EPYC).", "RPBE single point, with a search for lower electronic states, in the DFT code, 4 runs (81 atoms): 143 to 214 s each on 8 vCPUs (AMD EPYC, Intel Xeon).", "r²SCAN single point, with a search for lower electronic states, in the DFT code, 3 runs (168 atoms): 46 to 69 s each on one H200.", "r²SCAN single point, with a search for lower electronic states, in the DFT code, 5 runs (168 to 432 atoms): 44 to 89 s each on one H100.", "PBEsol single point, with a search for lower electronic states, in the DFT code, 2 runs (168 atoms): 21 to 25 s each on one H200.", "RPBE single point, with a search for lower electronic states, in the DFT code, 4 runs (168 atoms): 22 to 37 s each on one H200.", "r²SCAN relaxation, 5 runs (168 to 432 atoms): 13 to 34 s each on one H100.", "PBEsol single point, with a search for lower electronic states, in the DFT code, 5 runs (168 to 432 atoms): 23 to 35 s each on one H100.", "RPBE single point, with a search for lower electronic states, in the DFT code, 3 runs (168 to 432 atoms): 29 to 35 s each on one H100.", "rev-vdW-DF2 stresses of the perfect crystal, for its lattice, in the DFT code (3 atoms): 36 s on 16 vCPUs (Intel Xeon).", "rev-vdW-DF2 single point, with a search for lower electronic states, in the DFT code, 2 runs (81 atoms): 119 to 146 s each on 8 vCPUs (AMD EPYC).", "rev-vdW-DF2 single point, with a search for lower electronic states, in the DFT code, 2 runs (432 atoms): 34 to 37 s each on one H100."]}